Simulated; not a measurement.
{"step": "Cu(hfac)2* → Cu(CF3C(O)CC(CF3)O)(hfac)* + H*", "covered_by": "CH3*, 5 in the cell, or 2.7 a nm²", "abbreviations": {"hfac": "hexafluoroacetylacetonate, C5HO2F6"}, "face": "θ-CuAl₂(001)", "about": "Part of a network of reactions for the thermal atomic layer deposition of CuAl2 on itself. The slab was cut from the crystal at rev-vdW-DF2's lattice (a = 6.044, c = 4.870 Å), and is 7.1 Å thick, with its lowest 55% of atoms held and Al outermost. In rev-vdW-DF2 it had the lowest surface energy of 29 endings of 9 low-index faces that aren't polar, each in its smallest cell, at chemical potentials midway between those of the film's equilibria with its two neighbouring solids. In rev-vdW-DF2's tests of this slab with Cl, CO and an adatom, a finer k-mesh than the energies' moved an energy of adsorption by up to 0.07 eV (5.8%), a wider cell (where the site was the same) by 0.02 eV (1.8%), and more held layers by 0.10 eV (8.0%), where the percentages are of those energies' mean size. The film is taken to be this form of the crystal, though it may grow in another, or be amorphous.", "method": "Plane-wave PAW DFT in our DFT code. rev-vdW-DF2 made the structures and vibrations, from starts that learned potentials proposed, and r²SCAN+rVV10, optB88-vdW and RPBE are single points on those structures. optB88-vdW is close kin to rev-vdW-DF2, so their agreement shows little. RPBE has no dispersion, so it binds large fragments too weakly, to the slab and to each other. A star marks what is adsorbed. Energies are electronic, with no zero-point energy unless they say so. PET-MAD ran with D3 dispersion. The slab is Al80Cu30, with its lowest 60 atoms held, in a cell of 1.83 nm² by 25 Å, with a dipole correction. Its k-mesh is 2×2 shifted for structures and 3×3 for energies, which are extrapolated from a Gaussian smearing of 0.2 eV. Each energy had a search for lower electronic states. rev-vdW-DF2's also tested for a magnet, and the other methods have spin only where it found one. In a bond or a structure the slab's atoms are marked (s) and the layer's (l), and z is from the slab's highest atom under the layer alone. Atoms count as bonded within 1.22 times the sum of their covalent radii plus 0.1 Å, and hollows of different stacking aren't told apart. Wavenumbers are with the slab held still, so by the reduced mass the stretch of a bond to one of its atoms is too low, by up to about half where that atom is much the lighter. The layer is held still too, so the stretch of a heavy atom's bond to one of its light atoms can be several times too low. The layer's copies are spectators, and whatever the equation names is added to them. Every structure has that same count, which stay whole on the slab but are arranged anew, and its energy is taken against the layer alone, as its own search arranged it, which needn't be the lowest way. What is added can squeeze the spectators into the rest of a small cell, which can cost more than on a wide face at this coverage. Only a metal atom that is added, bare or in a complex, may bond to spectators, and not if one of its ligands is their like. Any other bond to one counts as another species, and so as another step. Whether such a layer would form, or last at a process's temperature, isn't tested here. Each reactant and product is at its lowest found, in a cell of its own with the whole layer. But Cu(hfac)2* was sought by landing the free molecule, so a lower form may lie behind a barrier. A path may pass through such a form, and the values still count from the given one.", "the_layer_alone_in_rev-vdW-DF2": {"copies_by_their_bonds": {"C to 1 Al": 5}, "it_rebuilds_the_face": "It moves atoms of the slab by up to about 0.9 Å."}, "search": "The learned potential PET-MAD began 18 scans and 40 guesses with the bonds half made, tried tops in 64 further arrangements of the spectators, and refined the lowest. DFT tried 2 of its lowest paths, and a lower one may exist. Moves between sites, of the spectators too, are taken to be faster than the step.", "known_errors": ["Against 15 barriers of small molecules on Ru, Rh, Ir and NiAl, derived from measurements (three are those of functionals that match molecular beams, one of them RPBE), the mean absolute error was 0.41 eV (46% of the mean size) in rev-vdW-DF2, 0.50 (55%) in r²SCAN+rVV10, 0.35 (39%) in optB88-vdW and 0.16 (18%) in RPBE. On average rev-vdW-DF2 put the 7 from the gas 0.56 eV (77%) too low, the 5 splittings on the surface 0.29 eV (31%) too low and the 3 recombinations 0.28 eV (22%) too high. In rev-vdW-DF2, 29 differences between them of over 0.2 eV (0.87 on average) were 58% off, and 86% had the right sign. So rev-vdW-DF2 missed our pass mark (0.2 eV and 25%, with differences under 50% off and 85% right in sign). RPBE met it. Trends between faces are barely tested. No measured case had a halogen, a precursor or a large ligand, or was on Mo or a silicide.", "In all 26 whole reactions that were checked against tabulated enthalpies (of metal halides, carbonyls and RuO₄), all four methods put the way from the gaseous precursor to the film too far uphill, by a mean 1.6 to 1.9 eV a molecule (47% to 57% of the mean size). Their spread doesn't show this error, and how it's shared among the steps is unknown.", "That check is of clean faces. Among spectators only two values were checked, water's binding among O on Ru and CO's barrier to burning among O on Rh (with 0.44 of a layer, against the measured 0.5), and the mean absolute error was 0.18 eV (20% of the mean size) in rev-vdW-DF2, 0.33 (37%) in r²SCAN+rVV10, 0.18 (21%) in optB88-vdW and 0.27 (30%) in RPBE. These are too few for a pass.", "A lower arrangement may exist. A fragment that is no step's reactant has seldom had such a start.", "Of 161 random states and tops on covered faces, a search twice as long from another seed found one lower by over 0.1 eV for 29 (18%), by 1.12 eV at most, and only a higher one for 25. It found one for 1 of the 2 that had none.", "In 14 random cases with no spin in the narrower cells, VASP's r²SCAN+rVV10 gave the saddles' heights over their two ends within 0.008 eV of this program's on average (1.0% of their mean size), and 0.04 eV at worst."], "outcome": "The top is a saddle that was converged on DFT's forces, with a negative curvature along its mode. DFT relaxations from its two sides gave the structures before and after it. Those could stop at 0.05 eV/Å, so either may be a shelf and no true minimum.", "top_above_the_reactants_eV": {"covered": {"rev-vdW-DF2": 2.61, "r²SCAN+rVV10": 3.11, "optB88-vdW": 2.49, "RPBE": 2.78, "range": "0.62 eV, 23% of their mean size (0.62 eV without RPBE)"}, "clean": {"rev-vdW-DF2": 2.24, "r²SCAN+rVV10": 2.59, "optB88-vdW": 2.13, "RPBE": 2.33}}, "top_above_the_free_molecule_eV": {"covered": {"rev-vdW-DF2": -3.47, "r²SCAN+rVV10": -3.33, "optB88-vdW": -4.12, "RPBE": 0.18, "range": "4.30 eV, 155% of their mean size (0.79 eV without RPBE)", "signs": "differ, but only by RPBE's"}, "clean": {"rev-vdW-DF2": -3.92, "r²SCAN+rVV10": -3.91, "optB88-vdW": -4.46, "RPBE": -0.94}}, "rise_of_the_top_from_the_clean_face_eV": {"rev-vdW-DF2": 0.45, "r²SCAN+rVV10": 0.58, "optB88-vdW": 0.34, "RPBE": 1.12, "range": "0.78 eV, 125% of their mean size (0.24 eV without RPBE)", "signs": "agree"}, "entrance": "PET-MAD pressed the molecule through the layer onto the slab and lifted it off in several ways, and DFT relaxed only the highest point of the lowest one or two, with the height of its centre held and springs that keep its bonds from stretching far, which can raise it. A point whose layer then moved by over 0.8 Å is passed over, so the easiest way in may be lower. It lay 3.2 Å from the slab, and at -0.69 eV against the free molecule in rev-vdW-DF2. So no clear barrier over the gas was seen, but the potential may hide one further in. The layer moved by up to 0.3 Å in that relaxation, so a point further in may lie higher.", "rates": {"about": "By transition-state theory, at kT/h over the highest in free energy of the top and the two sides, with no tunnelling, diffusion or count of equivalent paths. Where two fragments meet, a constant is per site, and is to be multiplied by both coverages. The adsorbate's atoms vibrate harmonically on a rigid slab, with imaginary modes and those under 50 cm⁻¹ raised to that, which understates the entropy of what is loosely bound. They leave out the layer's own vibrations and the entropy of its arrangements. The products apart have no energy here, so no rise to them is counted.", "°C": [200, 300, 400], "forward": {"rev-vdW-DF2_zero_point_change_to_the_top_eV": -0.23, "rev-vdW-DF2_prefactor_over_the_top_at_300_°C_per_s": "8.3e+12", "log10_rate_constant_per_s": {"rev-vdW-DF2": [-12.4, -7.9, -4.8], "r²SCAN+rVV10": [-17.8, -12.4, -8.5], "optB88-vdW": [-11.2, -6.9, -3.9], "RPBE": [-14.2, -9.4, -6.0], "range": [6.6, 5.5, 4.6], "range_without_RPBE": [6.6, 5.5, 4.6]}}, "from_the_gas": {"about": "Of an ideal gas that is trapped at every collision, and then either leaves or takes this step, on 15 sites a nm². It assumes a free way to where the path begins, which may be a ready hole in the layer, so the real chance may be orders of magnitude lower.", "collisions_per_site_and_s_at_10_Pa": [3700.0, 3400.0, 3100.0], "log10_chance_per_collision_if_the_way_in_is_free": {"rev-vdW-DF2": [0.0, 0.0, 0.0], "r²SCAN+rVV10": [0.0, 0.0, 0.0], "optB88-vdW": [0.0, 0.0, 0.0], "RPBE": [-6.9, -6.9, -6.9], "range": [6.9, 6.9, 6.9], "range_without_RPBE": [0.0, 0.0, 0.0]}}}, "in_rev-vdW-DF2": {"apart": {"Cu(hfac)2*": "Cu to 4 Al and 1 Cu; O to 1 Al (×3); C to 1 Al (×2); O to 2 Al"}, "along_the_path": {"before": {"eV_against_the_top_on_the_structures_mesh": -2.22, "parting_C4–H5_Å": 1.1, "bonded": "Cu to 3 Al; C to 1 Al (×3); O to 2 Al (×2); O to 1 Al"}, "top": {"eV_against_the_top_on_the_structures_mesh": 0.0, "parting_C4–H5_Å": 1.83, "bonded": "Cu to 3 Al; C to 1 Al (×3); H to 1 Al; O to 2 Al (×2); O to 1 Al"}, "after": {"eV_against_the_top_on_the_structures_mesh": -1.29, "parting_C4–H5_Å": 3.26, "bonded": "Cu to 3 Al; C to 1 Al (×3); H to 2 Al; O to 2 Al (×2); O to 1 Al"}}, "at_the_top": {"bonds_to_the_slab_Å": {"Cu1–Al(s)": [2.4, 2.41, 2.91], "C4–Al(s)": [2.05], "H5–Al(s)": [1.86], "C6–Al(s)": [2.07], "O7–Al(s)": [1.85, 1.9], "O16–Al(s)": [1.83], "C20–Al(s)": [2.08], "O21–Al(s)": [1.86, 1.98]}, "own_bonds_Å": {"Cu1–O2": 1.93, "O2–C3": 1.28, "C3–C4": 1.41, "C4–C6": 1.49, "C6–O7": 1.53, "C6–C8": 1.52, "C8–F9": 1.35, "C8–F10": 1.38, "C8–F11": 1.35, "C3–C12": 1.54, "C12–F13": 1.35, "C12–F14": 1.38, "C12–F15": 1.34, "Cu1–O16": 2.14, "O16–C17": 1.35, "C17–C18": 1.34, "C18–C20": 1.49, "C20–O21": 1.48, "C20–C22": 1.52, "C22–F23": 1.39, "C22–F24": 1.35, "C22–F25": 1.34, "C17–C26": 1.51, "C26–F27": 1.37, "C26–F28": 1.36, "C26–F29": 1.35}, "bader_charge_e": -6.08, "bader_charges_e": {"Cu1": -0.21, "O2": -1.1, "C3": 0.78, "C4": -0.58, "C6": -0.16, "O7": -1.4, "C8": 1.71, "F9": -0.64, "F10": -0.65, "F11": -0.62, "C12": 1.72, "F13": -0.64, "F14": -0.65, "F15": -0.62, "O16": -1.33, "C17": 0.56, "C18": -0.03, "C20": -0.08, "O21": -1.4, "C22": 1.69, "F23": -0.68, "F24": -0.62, "F25": -0.63, "C26": 1.73, "F27": -0.63, "F28": -0.62, "F29": -0.63}, "work_function_eV": {"the_layer_alone": 4.33, "with_it": 5.0}, "wavenumbers_cm-1": "1308i 33 35 39 40 46 53 63 67 75 76 80 93 98 111 115 128 144 146 160 167 181 185 211 231 237 244 263 287 289 299 308 325 357 373 395 428 449 457 465 482 487 498 508 513 517 550 562 573 592 611 624 657 658 679 686 705 712 733 740 782 800 827 841 884 927 958 985 1010 1028 1046 1052 1080 1097 1100 1109 1127 1134 1146 1189 1198 1263 1288 1316 1405 1651 3104", "to_the_nearest_spectators_Å": ["H5–H(l) 2.35", "F14–H(l) 2.60", "F23–H(l) 2.67"], "structure_Å": "Cu1 0.00 0.00 1.51; O2 -1.07 1.10 2.67; C3 -1.77 2.13 2.36; C4 -2.90 2.19 1.52; H5 -3.65 3.82 1.17; C6 -3.81 1.02 1.34; O7 -3.11 -0.20 0.72; C8 -4.39 0.50 2.65; F9 -5.16 1.45 3.23; F10 -5.20 -0.59 2.41; F11 -3.49 0.09 3.56; C12 -1.17 3.42 2.97; F13 -1.97 4.50 2.87; F14 0.01 3.74 2.33; F15 -0.88 3.24 4.26; O16 0.84 -1.96 1.59; C17 1.33 -2.85 2.48; C18 1.10 -4.17 2.47; H19 1.60 -4.79 3.22; C20 0.22 -4.91 1.52; O21 -0.73 -4.02 0.82; C22 -0.60 -5.88 2.35; F23 -1.55 -6.54 1.58; F24 -1.31 -5.29 3.34; F25 0.18 -6.83 2.91; C26 2.23 -2.19 3.49; F27 3.27 -1.55 2.87; F28 1.56 -1.23 4.18; F29 2.76 -3.05 4.38; Al(s) 0.15 -2.46 -0.03; Al(s) -1.59 -0.02 -0.30; Al(s) 1.16 0.59 -0.50; Al(s) -2.55 3.22 -0.21; Al(s) -5.22 1.29 -0.16; Al(s) -4.02 -1.56 -0.26; Al(s) 1.33 -5.56 -0.12; Al(s) -1.94 -4.42 -0.54; H(l) -5.71 4.00 2.29; H(l) 2.38 4.82 2.47; H(l) -4.02 -5.77 2.25"}}, "doubts": ["Some of these results are doubtful; see the notes after them."], "notes_on_the_results": {"doubts": ["Cu(hfac)2*, with the layer, moves an atom of the slab by about 0.93 Å, so it doesn't simply lie on the face as that was cut.", "On PET-MAD 8 of 56 starts of Cu(hfac)2* broke up, so it may split where it reaches the slab, as most of those starts put it in a ready hole in the layer. Its state is only the lowest that stayed whole.", "On PET-MAD 41 of 112 starts of Cu(hfac)2* on the clean face broke up, so it may split as it lands. Its state is only the lowest that stayed whole.", "The top, with the layer, moves an atom of the slab by about 0.91 Å, so it doesn't simply lie on the face as that was cut.", "The clean face's top moves an atom of the slab by 0.8 Å, so it doesn't simply lie on the face as that was cut."]}, "run_times": ["a search for a fragment's layers with the learned potential PET-MAD (210 atoms): 7,570 s on 16 vCPUs (AMD EPYC).", "anneals by molecular dynamics, and relaxations with a learned potential, and not DFT (130 atoms): 84 s on one shared H100.", "relaxations with a learned potential, and not DFT (130 atoms): 1 s on one shared H100.", "rev-vdW-DF2 relaxation of a slab in our DFT code, 5 runs (130 atoms): 142 to 342 s each on 16 vCPUs (AMD EPYC, Intel Xeon).", "rev-vdW-DF2 single point on a slab in our DFT code, with a search for lower electronic states, 4 runs (130 to 159 atoms): 34 to 1,019 s each on 16 vCPUs (AMD EPYC, Intel Xeon).", "a search for a fragment's poses with the learned potential PET-MAD (139 atoms): 3,090 s on 16 vCPUs (AMD EPYC).", "a search for a step's saddles with the learned potential PET-MAD, 2 runs (139 to 159 atoms): 3,130 to 3,819 s each on 16 vCPUs (AMD EPYC).", "a search for a fragment's poses among spectators with the learned potential PET-MAD (159 atoms): 2,293 s on 16 vCPUs (Intel Xeon).", "rev-vdW-DF2 search for a saddle and its ends in our DFT code, with the learned potential PET-MAD choosing the steps (159 atoms): 2,262 s on 16 vCPUs (AMD EPYC).", "r²SCAN+rVV10 single point on a slab in our DFT code, with a search for lower electronic states, 2 runs (130 to 159 atoms): 209 to 382 s each on 16 vCPUs (Intel Xeon).", "optB88-vdW single point on a slab in our DFT code, with a search for lower electronic states, 2 runs (130 to 159 atoms): 119 to 268 s each on 16 vCPUs (Intel Xeon).", "RPBE single point on a slab in our DFT code, with a search for lower electronic states, 2 runs (130 to 159 atoms): 92 to 212 s each on 16 vCPUs (Intel Xeon).", "rev-vdW-DF2 force constants of an adsorbate by finite differences in our DFT code, 5 runs (159 atoms): 714 to 2,752 s each on 16 vCPUs (AMD EPYC, Intel Xeon)."]}